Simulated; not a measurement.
{"formula": "La2NiSb4", "space_group": "P-4m2", "property": "phonon-limited electrical resistivity", "method": {"name": "Harmonic phonons and their coupling to the electrons by linear response in PBEsol, with spin–orbit coupling, and then the Boltzmann equation, whose result our own script scales to the converged plasma energy", "program": "dft", "known_error": "In our tests on 16 heavy metals it gave 0.6 to 1.3 times the measured resistivities, and typically 0.85 times."}, "notes": ["The mesh of phonons stands for a supercell 12 Å wide. The electrons' smearing of 0.4 eV, with which the phonons were calculated, can hide a weak charge-density wave. For the sums over the Fermi surface, the phonons and their coupling were interpolated onto a much denser mesh.", "The resistivity that is given without an axis is the inverse of the conductivity's mean over directions, the mean free path is a mean too, and the plasma energy a root mean square.", "Spin fluctuations are left out, and if they are strong here they would add to the resistivity.", "In our tests on 19 superconductors, which were without spin–orbit coupling, λ in PBEsol missed the value inferred from experiment by a factor of 1.4 on average.", "It's in PBEsol since we don't run r²SCAN's linear response with spin–orbit coupling."], "caution": "Some of these results are doubtful; see the notes after them.", "values": {"resistivity_300K_microohm_cm": 42, "resistivity_by_axis_300K_microohm_cm": {"a": 29, "c": 270}, "resistivity_rise_300K_percent_per_K": 0.35, "resistivity_77K_microohm_cm": 8.1, "resistivity_of_8nm_wire_along_best_of_three_axes_300K_microohm_cm": 46, "current_weighted_mean_free_path_300K_nm": 5.4, "drude_lifetime_300K_fs": 11, "electronic_thermal_conductivity_by_wiedemann_franz_300K_W_per_m_K": 18, "plasma_energy_eV": 3.3, "plasma_energy_by_axis_eV": {"a": 4.0, "c": 1.3}, "root_mean_square_fermi_speed_1e6_m_per_s": 0.46, "states_of_both_spins_at_fermi_level_per_eV_per_atom": 0.54, "electron_phonon_coupling_lambda": 0.39, "transport_electron_phonon_coupling": 0.41, "phonon_energy_below_which_half_of_the_transport_coupling_lies_meV": 12, "phonon_energy_below_which_half_of_the_resistivity_at_77K_lies_meV": 11}, "structure": {"cell": {"a": 4.39, "c": 9.921}, "sites": [["La", "2g", 0, 0.5, 0.2361], ["Ni", "1a", 0, 0, 0], ["Sb", "1c", 0.5, 0.5, 0.5], ["Sb", "1d", 0, 0, 0.5], ["Sb", "2g", 0, 0.5, 0.8824]], "relaxed_in": "r²SCAN+rVV10", "starting_structure": "a guess, made by putting other elements into another crystal's structure, and relaxing or resizing it with learned potentials"}, "ground_state": {"method": "r²SCAN+rVV10", "program": "dft", "energy_above_hull_meV_per_atom": 11, "magnetic_order": "none"}, "notes_on_the_results": {"notes": ["The values aren't for the structure given, but for the one to which it relaxes again in PBEsol without dispersion forces or spin–orbit coupling, where its volume is 2.9% smaller.", "In μΩ cm, the resistivity is 1207 times the transport coupling, λ_tr, over the square of the plasma energy in eV, times 0.98 for how fully 300 K excites the phonons, and times 0.96 for the rest: the current favours the states that scatter least, and the bands change within kT of the Fermi level. The rise with temperature and the value at 77 K are by Ziman's formula, which at 77 K lay 10 to 80% above the full Boltzmann equation in our tests.", "The wire is a square one along a, the best of three directions at right angles, whose walls scatter every electron diffusely. Wires in other directions may differ: in our two tests on cubic metals, they gave up to 7% more in NiAl, and about twice as much in ReO₃.", "The mean free path isn't scaled to the converged plasma energy, and its convergence with the mesh for the Fermi surface wasn't checked. With an eighth of the points on the mesh for the Fermi surface, the resistivity comes out within 1%, and the wire's differs by under 1%. The density of states on the mesh for the Fermi surface is 4% above the converged one, so λ is probably about as much too high. The figure that is given for the states at the Fermi level is the converged one, and not the mesh's. The phonons' own mesh wasn't refined. At q = (0, 0, 0.5), q = (0.5, 0, 0.5) and q = (0.5, 0.5, 0.5) in the reciprocal axes of the cell that is given, where a distortion would double the primitive cell, the phonons are merely interpolated, so an instability there could be missed."]}, "run_times": {"this_property": ["PBEsol single point, 2 runs (7 atoms): 9 s (64 k-points) and 17 s (486 k-points) on 4 vCPUs (Intel Xeon).", "PBEsol relaxation, 2 runs (7 atoms, 5 steps): 22 s (196 k-points) and 38 s (486 k-points) on 4 vCPUs (Intel Xeon).", "PBEsol+SOC DFPT electron–phonon coupling with its ground state, Boltzmann resistivity and Eliashberg equations (7 atoms, 216 k-points, 8-point q-mesh, 4,096-point fine k- and q-mesh): 1.9 h on 60 vCPUs (Intel Xeon).", "Together these used 115 vCPU-hours."]}}